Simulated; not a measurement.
{"formula": "Ba2CdSe3", "space_group": "Pnma", "property": "infrared spectrum", "method": {"name": "r²SCAN+rVV10, from the harmonic vibrations at Γ and the Born charges, with the response to a field in r²SCAN", "program": "dft", "known_error": "In our tests of r²SCAN on 200 measured infrared and Raman lines of 41 crystals, half of the frequencies were within 1.6% and nine in ten within 7%, soft ones worst, but no intensity was compared with a measurement."}, "notes": ["By symmetry, the optical modes are 12Ag + 6B1g + 12B2g + 6B3g, seen in Raman spectra alone; 11B1u + 5B2u + 11B3u, seen in infrared spectra alone; and 6Au, seen in neither.", "Only a few kinds of bond are examined in naming a mode's motion, so it may also stretch others.", "The lines are at their harmonic, transverse frequencies. Stability away from Γ wasn't calculated. Intensities are areas, averaged over directions and for a mole of the formula as it's written. A relative one has the largest as 100, and is null where symmetry forbids the line. Brackets give the direction of the field that is absorbed. Only the main shares of the kinetic energy are given.", "The remaining notes are on the crystal's structure and ground state.", "The gap in r²SCAN+rVV10 is typically 20 to 30% too narrow, by our tests."], "structure": {"cell": {"a": 9.241, "b": 4.5, "c": 17.914}, "sites": [["Ba", "4c", 0.0763, 0.25, 0.2143], ["Ba", "4c", 0.2405, 0.25, 0.9595], ["Cd", "4c", 0.1251, 0.25, 0.6332], ["Se", "4c", 0.0137, 0.25, 0.4039], ["Se", "4c", 0.1889, 0.25, 0.7772], ["Se", "4c", 0.3835, 0.25, 0.5718]], "relaxed_in": "r²SCAN+rVV10", "starting_structure": "a measured one from the Crystallography Open Database"}, "values": {"infrared_active_lines": 27, "strongest_line_cm-1": 114, "its_intensity_km_per_mol": 227, "total_intensity_km_per_mol": 1077, "highest_polar_longitudinal_frequency_cm-1": 204, "lines": [{"frequency_cm-1": 32, "symmetry": "Ag", "relative_intensity": null, "raman_active": true, "kinetic_energy": "Ba 53%, Se 34%"}, {"frequency_cm-1": 33, "symmetry": "Au", "relative_intensity": null, "raman_active": false, "kinetic_energy": "Ba 45%, Se 35%, Cd 20%"}, {"frequency_cm-1": 36, "symmetry": "B1g", "relative_intensity": null, "raman_active": true, "kinetic_energy": "Ba 46%, Se 39%"}, {"frequency_cm-1": 38, "symmetry": "B1u (∥ c)", "relative_intensity": 0, "raman_active": false, "kinetic_energy": "Ba 42%, Se 33%, Cd 24%"}, {"frequency_cm-1": 52, "symmetry": "B2g", "relative_intensity": null, "raman_active": true, "kinetic_energy": "Ba 48%, Se 32%, Cd 20%"}, {"frequency_cm-1": 54, "symmetry": "B1g", "relative_intensity": null, "raman_active": true, "kinetic_energy": "Ba 64%, Se 27%"}, {"frequency_cm-1": 54, "symmetry": "B3g", "relative_intensity": null, "raman_active": true, "kinetic_energy": "Ba 64%, Se 27%"}, {"frequency_cm-1": 54, "symmetry": "B3u (∥ a)", "relative_intensity": 0, "raman_active": false, "kinetic_energy": "Ba 60%, Se 29%"}, {"frequency_cm-1": 55, "symmetry": "B2u (∥ b)", "relative_intensity": 0, "raman_active": false, "kinetic_energy": "Ba 61%, Se 37%"}, {"frequency_cm-1": 57, "symmetry": "B2g", "relative_intensity": null, "raman_active": true, "kinetic_energy": "Cd 44%, Se 35%, Ba 22%"}, {"frequency_cm-1": 57, "symmetry": "Ag", "relative_intensity": null, "raman_active": true, "kinetic_energy": "Ba 39%, Cd 36%, Se 25%"}, {"frequency_cm-1": 59, "symmetry": "Ag", "relative_intensity": null, "raman_active": true, "kinetic_energy": "Ba 67%, Se 25%"}, {"frequency_cm-1": 64, "symmetry": "B3g", "relative_intensity": null, "raman_active": true, "kinetic_energy": "Cd 62%, Se 28%"}, {"frequency_cm-1": 64, "symmetry": "B3u (∥ a)", "relative_intensity": 0, "raman_active": false, "kinetic_energy": "Cd 41%, Se 39%, Ba 19%"}, {"frequency_cm-1": 65, "symmetry": "Ag", "relative_intensity": null, "raman_active": true, "kinetic_energy": "Ba 41%, Cd 33%, Se 26%"}, {"frequency_cm-1": 67, "symmetry": "B2g", "relative_intensity": null, "raman_active": true, "kinetic_energy": "Ba 78%, Se 16%"}, {"frequency_cm-1": 68, "symmetry": "Au", "relative_intensity": null, "raman_active": false, "kinetic_energy": "Cd 46%, Ba 27%, Se 27%"}, {"frequency_cm-1": 70, "symmetry": "B1g", "relative_intensity": null, "raman_active": true, "kinetic_energy": "Cd 49%, Se 29%, Ba 21%"}, {"frequency_cm-1": 70, "symmetry": "B2u (∥ b)", "relative_intensity": 0, "raman_active": false, "kinetic_energy": "Cd 52%, Se 29%, Ba 20%"}, {"frequency_cm-1": 71, "symmetry": "B3u (∥ a)", "relative_intensity": 0, "raman_active": false, "kinetic_energy": "Ba 84%, Se 16%"}, {"frequency_cm-1": 75, "symmetry": "B1u (∥ c)", "relative_intensity": 16, "raman_active": false, "kinetic_energy": "Se 83%"}, {"frequency_cm-1": 78, "symmetry": "B3g", "relative_intensity": null, "raman_active": true, "kinetic_energy": "Ba 97%"}, {"frequency_cm-1": 79, "symmetry": "Au", "relative_intensity": null, "raman_active": false, "kinetic_energy": "Ba 94%"}, {"frequency_cm-1": 80, "symmetry": "B2g", "relative_intensity": null, "raman_active": true, "kinetic_energy": "Ba 46%, Cd 42%"}, {"frequency_cm-1": 81, "symmetry": "B1u (∥ c)", "relative_intensity": 0, "raman_active": false, "kinetic_energy": "Ba 45%, Cd 39%, Se 16%"}, {"frequency_cm-1": 83, "symmetry": "B3u (∥ a)", "relative_intensity": 0, "raman_active": false, "kinetic_energy": "Se 67%, Ba 17%, Cd 16%"}, {"frequency_cm-1": 86, "symmetry": "B3u (∥ a)", "relative_intensity": 4, "raman_active": false, "kinetic_energy": "Ba 44%, Se 33%, Cd 23%"}, {"frequency_cm-1": 86, "symmetry": "B1u (∥ c)", "relative_intensity": 10, "raman_active": false, "kinetic_energy": "Ba 56%, Se 24%, Cd 20%"}, {"frequency_cm-1": 86, "symmetry": "B2g", "relative_intensity": null, "raman_active": true, "kinetic_energy": "Se 83%"}, {"frequency_cm-1": 89, "symmetry": "Ag", "relative_intensity": null, "raman_active": true, "kinetic_energy": "Ba 60%, Se 20%, Cd 20%"}, {"frequency_cm-1": 93, "symmetry": "Ag", "relative_intensity": null, "raman_active": true, "kinetic_energy": "Se 79%, Ba 19%"}, {"frequency_cm-1": 95, "symmetry": "B3u (∥ a)", "relative_intensity": 46, "raman_active": false, "kinetic_energy": "Ba 63%, Se 33%"}, {"frequency_cm-1": 97, "symmetry": "B1u (∥ c)", "relative_intensity": 6, "raman_active": false, "kinetic_energy": "Ba 87%"}, {"frequency_cm-1": 98, "symmetry": "B3g", "relative_intensity": null, "raman_active": true, "kinetic_energy": "Se 99%"}, {"frequency_cm-1": 98, "symmetry": "Au", "relative_intensity": null, "raman_active": false, "kinetic_energy": "Se 99%"}, {"frequency_cm-1": 100, "symmetry": "B2g", "relative_intensity": null, "raman_active": true, "kinetic_energy": "Ba 66%, Se 27%"}, {"frequency_cm-1": 105, "symmetry": "B2u (∥ b)", "relative_intensity": 7, "raman_active": false, "kinetic_energy": "Se 63%, Ba 37%"}, {"frequency_cm-1": 106, "symmetry": "B1g", "relative_intensity": null, "raman_active": true, "kinetic_energy": "Se 64%, Ba 36%"}, {"frequency_cm-1": 106, "symmetry": "Ag", "relative_intensity": null, "raman_active": true, "kinetic_energy": "Ba 62%, Se 30%"}, {"frequency_cm-1": 109, "symmetry": "B2g", "relative_intensity": null, "raman_active": true, "kinetic_energy": "Ba 79%, Se 20%"}, {"frequency_cm-1": 109, "symmetry": "B1u (∥ c)", "relative_intensity": 0, "raman_active": false, "kinetic_energy": "Ba 70%, Se 21%"}, {"frequency_cm-1": 112, "symmetry": "Au", "relative_intensity": null, "raman_active": false, "kinetic_energy": "Se 67%, Ba 33%"}, {"frequency_cm-1": 114, "symmetry": "B3g", "relative_intensity": null, "raman_active": true, "kinetic_energy": "Se 72%, Ba 27%"}, {"frequency_cm-1": 114, "symmetry": "B2u (∥ b)", "relative_intensity": 100, "raman_active": false, "kinetic_energy": "Se 63%, Ba 37%"}, {"frequency_cm-1": 116, "symmetry": "B1g", "relative_intensity": null, "raman_active": true, "kinetic_energy": "Se 67%, Ba 32%"}, {"frequency_cm-1": 119, "symmetry": "B1u (∥ c)", "relative_intensity": 69, "raman_active": false, "kinetic_energy": "Se 68%, Ba 31%"}, {"frequency_cm-1": 121, "symmetry": "B3u (∥ a)", "relative_intensity": 49, "raman_active": false, "kinetic_energy": "Se 67%, Ba 31%"}, {"frequency_cm-1": 121, "symmetry": "Ag", "relative_intensity": null, "raman_active": true, "kinetic_energy": "Se 65%, Ba 33%"}, {"frequency_cm-1": 127, "symmetry": "B2g", "relative_intensity": null, "raman_active": true, "kinetic_energy": "Se 70%, Ba 29%"}, {"frequency_cm-1": 130, "symmetry": "Ag", "relative_intensity": null, "raman_active": true, "kinetic_energy": "Se 80%, Ba 19%"}, {"frequency_cm-1": 140, "symmetry": "B1u (∥ c)", "relative_intensity": 16, "raman_active": false, "kinetic_energy": "Se 91%"}, {"frequency_cm-1": 140, "symmetry": "B2g", "relative_intensity": null, "raman_active": true, "kinetic_energy": "Se 91%"}, {"frequency_cm-1": 150, "symmetry": "B3u (∥ a)", "relative_intensity": 0, "raman_active": false, "kinetic_energy": "Se 78%"}, {"frequency_cm-1": 154, "symmetry": "Ag", "relative_intensity": null, "raman_active": true, "kinetic_energy": "Se 74%, Cd 24%", "motion": "stretches Cd–Se"}, {"frequency_cm-1": 154, "symmetry": "B1u (∥ c)", "relative_intensity": 0, "raman_active": false, "kinetic_energy": "Se 75%, Cd 20%"}, {"frequency_cm-1": 157, "symmetry": "B2g", "relative_intensity": null, "raman_active": true, "kinetic_energy": "Se 77%"}, {"frequency_cm-1": 157, "symmetry": "B3u (∥ a)", "relative_intensity": 27, "raman_active": false, "kinetic_energy": "Se 58%, Cd 23%, Ba 19%"}, {"frequency_cm-1": 169, "symmetry": "B2u (∥ b)", "relative_intensity": 62, "raman_active": false, "kinetic_energy": "Se 71%, Cd 28%", "motion": "stretches Cd–Se"}, {"frequency_cm-1": 169, "symmetry": "Au", "relative_intensity": null, "raman_active": false, "kinetic_energy": "Se 71%, Cd 28%", "motion": "stretches Cd–Se"}, {"frequency_cm-1": 172, "symmetry": "B3u (∥ a)", "relative_intensity": 10, "raman_active": false, "kinetic_energy": "Se 64%, Cd 35%", "motion": "stretches Cd–Se"}, {"frequency_cm-1": 173, "symmetry": "B1g", "relative_intensity": null, "raman_active": true, "kinetic_energy": "Se 73%, Cd 26%", "motion": "stretches Cd–Se"}, {"frequency_cm-1": 173, "symmetry": "B3g", "relative_intensity": null, "raman_active": true, "kinetic_energy": "Se 74%, Cd 25%", "motion": "stretches Cd–Se"}, {"frequency_cm-1": 174, "symmetry": "Ag", "relative_intensity": null, "raman_active": true, "kinetic_energy": "Se 72%, Cd 28%", "motion": "stretches Cd–Se"}, {"frequency_cm-1": 178, "symmetry": "B1u (∥ c)", "relative_intensity": 8, "raman_active": false, "kinetic_energy": "Se 73%, Cd 26%", "motion": "stretches Cd–Se"}, {"frequency_cm-1": 186, "symmetry": "B3u (∥ a)", "relative_intensity": 17, "raman_active": false, "kinetic_energy": "Se 78%, Cd 18%", "motion": "stretches Cd–Se"}, {"frequency_cm-1": 187, "symmetry": "B1u (∥ c)", "relative_intensity": 26, "raman_active": false, "kinetic_energy": "Se 70%, Cd 27%", "motion": "stretches Cd–Se"}, {"frequency_cm-1": 191, "symmetry": "B2g", "relative_intensity": null, "raman_active": true, "kinetic_energy": "Se 70%, Cd 29%", "motion": "stretches Cd–Se"}, {"frequency_cm-1": 193, "symmetry": "Ag", "relative_intensity": null, "raman_active": true, "kinetic_energy": "Se 70%, Cd 27%", "motion": "stretches Cd–Se"}, {"frequency_cm-1": 202, "symmetry": "B2g", "relative_intensity": null, "raman_active": true, "kinetic_energy": "Se 68%, Cd 26%", "motion": "stretches Cd–Se"}]}, "ground_state": {"method": "r²SCAN+rVV10", "program": "dft", "energy_above_hull_meV_per_atom": 0, "magnetic_order": "none"}, "notes_on_the_results": {"notes": ["The Born charges, as means over directions and each element's atoms, are 2.64 for Ba, 2.01 for Cd and −2.43 for Se. A line's dipole needn't follow from the mean Born charges, since their principal values run from 1.99 to 3.05 for Ba and from −3.08 to −1.92 for Se."]}, "run_times": {"this_property": ["r²SCAN+rVV10 finite-difference Γ-point phonons with their ground state (24 atoms, 30 k-points): 6.0 min on 16 vCPUs (Intel Xeon).", "r²SCAN DFPT permittivity and Born charges with their ground state (24 atoms, 30 k-points, further k-points of its own for the field's response): 9 s on one H100 GPU.", "Together these used 97 vCPU-minutes and 9 s of an H100."]}}